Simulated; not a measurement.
{"formula": "CrPt6Cu5", "space_group": "Immm", "property": "orbital make-up of the electronic states", "method": {"name": "r²SCAN, with Löwdin's projections of the states", "program": "our DFT code", "known_error": "In our tests on 61 crystals, our DFT code and VASP agreed within 0.05 eV on a centre and 1 point on a share nine times in ten, but another choice of orbitals often changes a share by 10 to 60% of itself, and typically moves a centre by 0.1 eV, or by 0.3 for an early metal's d and 0.7 for a metal's p."}, "notes": ["Our DFT code projects the states on free atoms' orbitals, made orthogonal by Löwdin's method, and our own script averages over energy, so counts and shares are approximate.", "A shell's centre is the mean energy of the middle 80% of its filled states, over all its element's atoms, and its marks are the means around their 10% and 90% points. Its count includes its share of the bonds, so a formally empty shell has one too.", "Energies are from the Fermi level, and states are counted down to −12 eV, or −17 for Cr 3d. A shell may have gaps between its marks, so its centre is a mean and needn't be a level. Weight in a distant band can pull a mark far out, and the centre too.", "Densities of states are of both spins, and are converged to about 5%, except beside narrow peaks and in dips. Those at the Fermi level are averaged over about 0.1 eV, so beside a steep edge they take in its tail.", "The rest of the states lies in shells that aren't named, such as most elements' outer s, or in no orbital, as between the atoms. Most metals' empty p shells aren't projected on, so their neighbours' counts and shares take in part of that weight.", "These states are calculated without spin–orbit coupling, which would split Pt 5d.", "The remaining notes are on the crystal's structure and ground state.", "r²SCAN puts the magnetic metals Cr, Fe and Co too low in energy beside many of their compounds, so one that has been made can seem unstable, most of all where that element is among its competing phases.", "r²SCAN can give a metal moments that are too large, or that the real one lacks, and can choose the wrong order."], "caution": "The crystal's structure or ground state is in some doubt; see the notes after the results.", "values": {"filled_shells": {"Cr 3d": {"electrons_per_atom": 4.9, "centre_eV": -2.33, "lower_mark_eV": -5.2, "upper_mark_eV": -0.5}, "Pt 5d": {"electrons_per_atom": 9.1, "centre_eV": -3.28, "lower_mark_eV": -5.6, "upper_mark_eV": -0.8}, "Cu 3d": {"electrons_per_atom": 9.7, "centre_eV": -2.43, "lower_mark_eV": -4.4, "upper_mark_eV": -1.0}}, "states_at_the_fermi_level_per_eV_per_atom": 0.58, "mean_states_per_eV_per_atom_in_ranges_from_the_fermi_level": {"−1.5 to 0 eV": 1.4, "−0.3 to 0 eV": 0.69, "0 to 0.3 eV": 0.51, "0 to 1.5 eV": 0.37}, "shares_at_the_fermi_level_percent": {"Pt 5d": 42, "Cu 3d": 19, "Cr 3d": 17, "the rest": 23}, "states_at_the_fermi_level_per_eV_per_atom_of_its_element": {"Cr 3d": 1.16, "Pt 5d": 0.49, "Cu 3d": 0.26}}, "structure": {"cell": {"a": 3.887, "b": 7.179, "c": 11.693}, "sites": [["Cr", "2a", 0, 0, 0], ["Pt", "4h", 0, 0.2525, 0.5], ["Pt", "8l", 0, 0.2487, 0.1665], ["Cu", "2d", 0.5, 0, 0.5], ["Cu", "4i", 0, 0, 0.3336], ["Cu", "4j", 0.5, 0, 0.1687]], "relaxed_in": "r²SCAN", "starting_structure": "a calculated one from the Alexandria database"}, "ground_state": {"method": "r²SCAN", "program": "our DFT code", "energy_above_hull_meV_per_atom": 11, "magnetic_order": "antiferromagnetic", "kind_of_order_is_decided_in_this_method": false}, "notes_on_the_results": {"notes": ["Within 1.5 eV of the Fermi level the density of states, per eV and atom and averaged over about 0.1 eV, is highest (2.06) at the lower end of that range. Within 1.5 eV of the Fermi level it is lowest (0.25) at +1.15 eV.", "The remaining notes are on the crystal's structure and ground state.", "The magnetic order is undecided, since the lowest states are too close to rank with confidence."]}, "run_times": {"this_property": ["Our DFT code, r²SCAN single point with density of states (24 atoms, 10×10×10 k-mesh, 18×18×18 k-mesh for the density of states, spin-polarised): 11 min on 32 vCPUs (AMD EPYC)."]}}